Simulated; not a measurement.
{"formula": "(NH4)2Mg3(SO4)3(OH)2·2H2O", "space_group": "Cmc2_1", "property": "effective masses", "method": {"name": "r²SCAN+rVV10 without spin–orbit coupling or phonons, as the bare bands' conductivity masses, averaged over each edge's carriers at 300 K", "program": "The DFT code and BoltzTraP2 26.3.1", "known_error": "We have no test on bands as narrow as its holes', whose masses depend strongly on the functional, and whose real carriers often hop as small polarons, while in our tests the electrons' masses of 12 semiconductors were 8% off HSE06's."}, "notes": ["The layers lie in the bc plane.", "A carrier's mass is the harmonic mean over directions.", "The distance to the next band is the least at one k-point, among the states within 0.1 eV of the edge.", "A density-of-states mass gives the effective density of states at 300 K, and can lie under the conductivity mass where a band isn't parabolic.", "The remaining notes are on the crystal's structure and ground state.", "The gap in r²SCAN+rVV10 is typically 20 to 30% too narrow, by our tests."], "structure": {"cell": {"a": 17.955, "b": 7.447, "c": 9.773}, "sites": [["N", "8b", 0.1943, 0.0357, 0.0023], ["H", "4a", 0, 0.1958, 0.5068], ["H", "4a", 0, 0.473, 0.7565], ["H", "8b", 0.084, 0.1664, 0.7125], ["H", "8b", 0.1631, 0.2575, 0.7113], ["H", "8b", 0.1571, 0.0532, 0.5458], ["H", "8b", 0.219, 0.0207, 0.4177], ["H", "8b", 0.1677, 0.1528, 0.9777], ["H", "8b", 0.2354, 0.059, 0.0731], ["Mg", "4a", 0, 0.1984, 0.26], ["Mg", "8b", 0.085, 0.4602, 0.5432], ["S", "4a", 0, 0.1879, 0.939], ["S", "8b", 0.1725, 0.2994, 0.2694], ["O", "4a", 0, 0.0772, 0.8125], ["O", "4a", 0, 0.0707, 0.0606], ["O", "4a", 0, 0.3074, 0.4555], ["O", "4a", 0, 0.4531, 0.1753], ["O", "8b", 0.0672, 0.3026, 0.9363], ["O", "8b", 0.1136, 0.1605, 0.2592], ["O", "8b", 0.1189, 0.2325, 0.6549], ["O", "8b", 0.1605, 0.4091, 0.3931], ["O", "8b", 0.1711, 0.413, 0.1447], ["O", "8b", 0.2455, 0.209, 0.279]], "relaxed_in": "r²SCAN+rVV10", "starting_structure": "a measured one from the Crystallography Open Database"}, "values": {"electron_mass_mₑ": 0.52, "electron_masses_by_direction_mₑ": {"along b": 0.51, "along c": 0.51, "along a": 0.52}, "electron_mass_within_layers_mₑ": 0.51, "electron_density_of_states_mass_mₑ": 0.51, "effective_density_of_conduction_states_at_300_K_per_cm3": 9.1e+18, "conduction_bottom_at": "Γ", "distance_to_the_next_conduction_band_eV": 1.53, "hole_mass_mₑ": 10, "hole_masses_by_direction_mₑ": {"along c": 7.7, "along a": 7.8, "along b": 28}, "hole_mass_within_layers_mₑ": 12, "hole_density_of_states_mass_mₑ": 9.0, "effective_density_of_valence_states_at_300_K_per_cm3": 6.7e+20, "valence_top_at": "Γ", "distance_to_the_next_valence_band_eV": 0.0}, "ground_state": {"method": "r²SCAN+rVV10", "program": "dft", "energy_above_hull_meV_per_atom": 0, "magnetic_order": "none"}, "run_times": {"this_property": ["r²SCAN+rVV10 single point with band energies, 6 runs (76 atoms, 3×3×3 k-mesh): from 16 s (bands at 1 k-point) to 5.0 min (bands at 320 k-points) on 16 vCPUs (AMD EPYC), summing to 14 min.", "BoltzTraP2, band interpolation and Boltzmann transport (76 atoms, 13 bands, 213 irreducible k-points): 6 s on 4 vCPUs (AMD EPYC).", "Together these used 3.8 vCPU-hours."]}}